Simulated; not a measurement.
{"formula": "Sr2Ni9Ge", "space_group": "Cmmm", "property": "electric field gradients and quadrupole couplings", "method": {"name": "r²SCAN", "program": "our DFT code", "known_error": "In our tests on 74 crystals, none a known magnet or with a U, 83 quadrupole couplings lay typically 10% from the measured ones, but small ones can be far off, and in four salts with nearly degenerate d orbitals Fe's Mössbauer splittings were mostly 1.6 to 3 times too large."}, "notes": ["The gradients are for atoms at rest. Vzz is the tensor's principal value of largest size. A coupling is the size of eQVzz/h, for the isotope's tabulated quadrupole moment Q (Stone, IAEA, INDC(NDS)-0833, 2021). A site's number counts its element's sites in the structure's order.", "The gradient at Ni1, Ni2, Ni3 and Ni4 is less sure than the known error says. In our repeats of gradients over 0.3 × 10²¹ V/m² that passed our other checks, our DFT code's and VASP's sizes differed by over a quarter at 17 of 48 sites of Ni and 12 of 44 of Ir, against 4% of all others.", "The gradients are those of the magnetic state, whose order, uneven filling of the orbitals or slight distortion can give a site a gradient or an asymmetry that the structure's symmetry forbids. Where it makes a site's atoms differ, the largest is given. An NQR line leaves out the hyperfine field of that order, which would split it.", "The remaining notes are on the crystal's structure and ground state.", "r²SCAN can give a metal moments that are too large, or that the real one lacks, and can choose the wrong order."], "caution": "Some of these results are doubtful; see the notes after them.", "structure": {"cell": {"a": 5.097, "b": 8.631, "c": 7.829}, "sites": [["Sr", "4k", 0, 0, 0.2408], ["Ni", "2b", 0.5, 0, 0], ["Ni", "4e", 0.25, 0.25, 0], ["Ni", "4f", 0.25, 0.25, 0.5], ["Ni", "8n", 0, 0.3348, 0.2484], ["Ge", "2c", 0.5, 0, 0.5]], "relaxed_in": "r²SCAN", "starting_structure": "a calculated one, made by putting other elements into a structure from the Materials Project or the Crystallography Open Database and relaxing it with the learned potential PET-OMat"}, "values": {"sites": {"Sr": {"Vzz_1e21_V_per_m2": 5.66, "asymmetry": 0.13, "isotope": "87Sr", "quadrupole_coupling_size_MHz": 41.7, "highest_NQR_line_MHz": 6.94}, "Ni1": {"Vzz_1e21_V_per_m2": -1.13, "asymmetry": 0.48, "isotope": "61Ni", "quadrupole_coupling_size_MHz": 4.44, "highest_NQR_line_MHz": 2.3}, "Ni2": {"Vzz_1e21_V_per_m2": 0.57, "asymmetry": 0.66, "isotope": "61Ni", "quadrupole_coupling_size_MHz": 2.25, "highest_NQR_line_MHz": 1.2}, "Ni3": {"Vzz_1e21_V_per_m2": 1.71, "asymmetry": 0.74, "isotope": "61Ni", "quadrupole_coupling_size_MHz": 6.69, "highest_NQR_line_MHz": 3.64}, "Ni4": {"Vzz_1e21_V_per_m2": -0.57, "asymmetry": 0.01, "isotope": "61Ni", "quadrupole_coupling_size_MHz": 2.25, "highest_NQR_line_MHz": 1.13}, "Ge": {"Vzz_1e21_V_per_m2": 6.14, "asymmetry": 0.17, "Vzz_axis": "along a", "isotope": "73Ge", "quadrupole_coupling_size_MHz": 29.1, "highest_NQR_line_MHz": 4.84}}}, "ground_state": {"method": "r²SCAN", "program": "our DFT code", "energy_above_hull_meV_per_atom": 78, "magnetic_order": "ferromagnetic", "kind_of_order_is_decided_in_this_method": false}, "notes_on_the_results": {"notes": ["By Löwdin's projections, Ge's p orbital along the axis of Vzz holds 1.02 electrons, and the two across it 1.10 each on average. These counts move charge from anions to cations, so they compare only between sites with like neighbours, and to about 0.03 electron. In our tests an imbalance of under 0.2 electron followed the gradient poorly.", "At Sr, Ni1, Ni2, Ni3 and Ni4, a coarser mesh of k-points may change the gradient by up to a quarter, or by 0.04 × 10²¹ V/m² where it is small.", "The remaining notes are on the crystal's structure and ground state.", "The magnetic order is undecided, since the lowest states are too close to rank with confidence."]}, "run_times": {"this_property": ["Our DFT code, r²SCAN single point with electric field gradients, 2 runs (12 atoms, spin-polarised): 54 s (600 k-points) and 1.7 min (1,080 k-points) on 16 vCPUs (AMD EPYC).", "Our DFT code, r²SCAN single point (12 atoms, 600 k-points, spin-polarised): 60 s on 16 vCPUs (AMD EPYC).", "Together these used 57 vCPU-minutes."]}}